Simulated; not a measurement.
{"formula": "MgHfZn17", "space_group": "R3m", "property": "Bader charges", "method": {"name": "r²SCAN, with Bader's analysis of the density", "program": "our DFT code", "known_error": "In our tests on over 100 crystals, our DFT code's and VASP's mean charges of an element differed by 0.01 e in the median, and by about 0.3 e at most, in perchlorates, where our DFT code's match a calculation with all the electrons."}, "notes": ["Sites are numbered by element in the order of the structure's list, and are given only where an element's atoms differ by 0.05 e or more.", "A Bader charge is not an oxidation state: in a salt it's usually smaller, and in an alloy it also counts how the atoms share the space.", "Our own script averages the atoms' charges, and gives any maximum of the density on a bond between two like atoms of a non-metal or metalloid to those atoms.", "Electrons between the atoms, as in an electride, count as an atom's unless the density has a maximum there.", "The values leave out spin–orbit coupling."], "values": {"mean_charges_e": {"Mg": 1.59, "Hf": 1.44, "Zn": -0.18}, "charges_of_unlike_sites_e": {"Zn1": -0.14, "Zn2": -0.01, "Zn3": -0.23, "Zn4": -0.13, "Zn5": -0.24, "Zn6": -0.18}, "mean_basin_volumes_Å3": {"Mg": 7.1, "Hf": 17.0, "Zn": 15.2}}, "structure": {"cell": {"a": 8.69, "c": 12.989}, "sites": [["Mg", "3a", 0, 0, 0.0075], ["Hf", "3a", 0, 0, 0.3], ["Zn", "3a", 0, 0, 0.5311], ["Zn", "3a", 0, 0, 0.733], ["Zn", "9b", 0.1666, 0.8334, 0.1206], ["Zn", "9b", 0.167, 0.833, 0.4634], ["Zn", "9b", 0.1741, 0.8259, 0.8129], ["Zn", "18c", 0.003, 0.3091, 0.6322]], "relaxed_in": "r²SCAN", "starting_structure": "a calculated one from the Alexandria database"}, "ground_state": {"method": "r²SCAN", "program": "our DFT code", "energy_above_hull_meV_per_atom": 20, "magnetic_order": "none"}, "run_times": {"this_property": ["Our DFT code, r²SCAN single point with Bader charges (19 atoms, 400 k-points): 21 s on 16 vCPUs (AMD EPYC)."]}}